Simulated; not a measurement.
{"formula": "AgCuScF6", "space_group": "C2/c", "property": "magnetic ground state among collinear orders", "method": {"name": "r²SCAN", "program": "dft", "known_error": "On insulators without a U in our tests, it told rightly whether a magnet has a net moment or is an antiferromagnet in 124 of 135, missed measured ordered moments by 0.4 μB on average, and gave an order to 9 of 22 that really have none. Its competing phases and elements may have used any of our builds. Put on one zero, their energies agreed within 0.13 meV per atom in nine of ten, but about one magnetic run in fifty ended in another state."}, "notes": ["The moments are spins alone, and a site's is that within a sphere whose radius is about 0.4 of its atom's shortest bond.", "A label such as F3 counts that element's sites, in the structure's order."], "caution": "Some of these results are doubtful; see the notes after them.", "values": {"magnetic_order": "antiferromagnetic", "kind_of_order_is_decided_in_this_method": false, "net_moment_μB_per_formula_unit": 0.0, "site_moments_μB": {"Cu": [0.76, -0.76], "F3": [0.05, -0.05], "F1": [0.06, -0.06]}, "list_of_orders_from_another_structure_or_filling": [{"order": "spins opposed in 2/3 of the Cu–Cu pairs at 5.40 Å and 1/3 at 5.90 Å", "energy_meV_per_magnetic_atom": -83}, {"order": "spins opposed in 2/3 of the Cu–Cu pairs at 5.40 Å and 2/3 at 5.90 Å", "energy_meV_per_magnetic_atom": -82}, {"order": "parallel spins", "energy_meV_per_magnetic_atom": 0}, {"order": "spins opposed in none of the Cu–Cu pairs at 5.40 Å and half at 5.90 Å", "energy_meV_per_magnetic_atom": 8.8}, {"order": "the ground state's order (spins opposed in none of the Cu–Cu pairs at 5.40 Å and all at 5.90 Å)", "energy_meV_per_magnetic_atom": 19.2}]}, "structure": {"cell": {"a": 5.603, "b": 9.138, "c": 10.1, "beta": 91.35}, "sites": [["Ag", "4a", 0, 0, 0], ["Cu", "4e", 0, 0.3321, 0.25], ["Sc", "4e", 0, 0.6704, 0.25], ["F", "8f", 0.1294, 0.491, 0.3542], ["F", "8f", 0.1575, 0.1879, 0.8695], ["F", "8f", 0.1822, 0.1855, 0.3462]], "relaxed_in": "r²SCAN", "starting_structure": "a calculated one from the Alexandria database"}, "ground_state": {"method": "r²SCAN", "program": "dft", "energy_above_hull_meV_per_atom": 60}, "notes_on_the_results": {"notes": ["By their coarse meshes of k-points, the list's energies can be several meV off.", "The crystal's relaxation began in space group P-31c with 18 atoms in the primitive cell, and didn't keep that symmetry.", "The magnetic order is undecided, since the lowest states are too close to rank with confidence. One of them has a net moment of 1.0 μB per formula unit, and the values are for another. Spins are parallel out to 5.60 Å, and opposed in all of the Cu–Cu pairs at 5.91 Å and in all at 6.02 Å. The spins form alternating (001) layers, 5.0 Å apart.", "This is the lowest state found from 13 collinear starts. The list's distances and energies, per Cu, are from rougher runs with fewer k-points, on the structure to which parallel spins first relaxed. With the two compared states relaxed and with the full k-points, this state lies 0.1 meV per Cu below parallel spins. The order that is lowest in the list ends 0.2 meV per Cu above this one. The gap depends on the order: in r²SCAN and on the same k-points, another state, with a net moment of 1.0 μB per formula unit, has a gap that is 0.08 eV narrower. The list leaves out further states, from −54 up. In the list, the states at 0, +8.8 and +19.2 are metals.", "This order ends lower than in the list, after a relaxation that strains the crystal by up to 4.1% and shifts atoms by up to 0.18 Å.", "Parallel spins gain 300 meV per Cu on leaving the crystal's symmetry, under which the electrons share a degenerate level's orbitals equally. That comes from filling some of those orbitals rather than others, together with the distortion, and mostly from the filling if the atoms hardly move. The comparison of the orders allows for it.", "The list is from before parallel spins gained 300 meV per Cu, so its differences hold much of that gain, and aren't couplings of the spins.", "Without a U, the gap in r²SCAN of a compound with moments on an open d shell can be several times too narrow."]}}